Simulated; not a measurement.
{"formula": "Ag3Ni(PO4)2", "space_group": "C2/m", "property": "plasma frequency and Fermi velocity", "method": {"name": "r²SCAN+U (U = 2.4 eV on Ni)", "program": "The DFT code and BoltzTraP2 26.3.1", "known_error": "In our tests on 28 metals, its plasma frequencies missed the measured ones by 13% in the median and were mostly too high, most of all in the magnets Fe and FeSn, at 1.7 and 2.6 times the measured."}, "notes": ["BoltzTraP2 interpolated the bands from 946 irreducible k-points. The sums over the Fermi surface are at 300 K, without spin–orbit coupling. The plasma frequency is Drude's, unscreened. All electrons are taken to have one mean free path λ, which isn't calculated. Correlations that make electrons heavier are left out.", "These figures depend on the U, and this method can leave a real Mott insulator metallic.", "These are the figures of the magnetic order that is given, and can change much with that order.", "The remaining notes are on the crystal's structure and ground state.", "r²SCAN+U can choose the wrong magnetic order, or give one to a crystal that really has none."], "caution": "The crystal's structure or ground state is in some doubt; see the notes after the results.", "values": {"plasma_frequency_eV": 1.27, "rms_fermi_velocity_1e5_m_per_s": 1.72, "resistivity_times_mean_free_path_1e-16_ohm_m2": 55.4, "lowest_plasma_frequency_eV": 0.93, "highest_plasma_frequency_eV": 1.62, "resistivity_times_mean_free_path_along_best_axis_1e-16_ohm_m2": 36.3, "resistivity_times_mean_free_path_along_worst_axis_1e-16_ohm_m2": 84.7, "spin_polarisation_of_current_percent": 92}, "structure": {"cell": {"a": 8.725, "b": 5.494, "c": 6.843, "beta": 94.24}, "sites": [["Ag", "2a", 0, 0, 0], ["Ag", "4i", 0.3157, 0, 0.7695], ["Ni", "2c", 0, 0, 0.5], ["P", "4i", 0.3406, 0, 0.2794], ["O", "4i", 0.2287, 0, 0.4408], ["O", "4i", 0.2463, 0, 0.0784], ["O", "8j", 0.0545, 0.2711, 0.71]], "relaxed_in": "r²SCAN+U (U = 2.4 eV on Ni)", "starting_structure": "a calculated one, made by putting other elements into a structure from the Materials Project or the Crystallography Open Database and relaxing it with the learned potential PET-OMat"}, "ground_state": {"method": "r²SCAN+U", "program": "dft", "energy_above_hull_meV_per_atom": 21, "magnetic_order": "ferromagnetic"}, "notes_on_the_results": {"notes": ["The plasma frequency is 1.62 eV at 2° from the normal to the ab plane, 1.15 at 2° from a and 0.93 along b, with a root mean square of 1.27.", "The resistivity times λ is 36.3 × 10⁻¹⁶ Ω m² at 2° from the normal to the ab plane, 67.9 at 2° from a and 84.7 along b, with a harmonic mean of 55.4.", "The mean plasma frequency is 1.24 eV for the majority spin and 0.25 eV for the minority spin, which add in squares. In these sums the two spins have 0.22 and 0.03 states per eV and atom, with root-mean-square velocities of 1.78 and 1.03 × 10⁵ m/s. With one relaxation time, the current's spin polarisation is 92%, in favour of the majority spin.", "The remaining notes are on the crystal's structure and ground state.", "The ground state's Fermi level lies about 0.4 eV below a gap of about 2.1 eV, with 1 hole between them for every 14 atoms.", "The crystal comes out as a metal with its U, which suits insulators: a U favours moments, and an order of charges or orbitals that would open a gap can be missed."]}, "run_times": {"this_property": ["r²SCAN+U single point with band energies, 6 runs (14 atoms, 576 k-points, spin-polarised): from 34 s (bands at 134 k-points) to 53 s (bands at 349 k-points) on 16 vCPUs (AMD EPYC), summing to 4.5 min.", "BoltzTraP2, band interpolation and Boltzmann transport, 3 runs (14 atoms, 10 bands): from 4 s (134 irreducible k-points) to 11 s (946 irreducible k-points) on 4 vCPUs (Intel Xeon), summing to 19 s.", "Together these used 72 vCPU-minutes."]}}